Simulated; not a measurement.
{"formula": "InN", "space_group": "P6_3mc", "property": "relaxed structure and ground state", "method": {"name": "HSEsol", "program": "dft", "in_general": "The crystal is relaxed with density functional theory in a plane-wave PAW code, using HSEsol, a hybrid of PBEsol with a quarter of exact exchange at short range, with spin. DFT starts from a learned potential's guess (PET-MAD or PET-OMat) where that lies near the starting structure, and from the starting structure too where the guess goes far. A few collinear magnetic orders are tried wherever a moment survives, and the relaxation keeps the starting symmetry unless such an order lowers it. All this is at 0 K, for perfectly ordered crystals, without zero-point energy, spin–orbit coupling, a Hubbard U or long-range dispersion forces. Here r²SCAN relaxes each crystal first and searches its magnetic orders. HSEsol then relaxes it again on a coarser k-mesh, and its energy is corrected to the usual mesh by the change that r²SCAN shows between the two. In HSE06, where we tested it, that leaves an error of about 2 meV per atom in an insulator, and up to 20 in a metal. Where both functionals give a crystal no moments and a gap of over 0.15 eV, and r²SCAN shows that the coarser mesh displaces its structure, that is corrected in the same way.", "caveats": ["HSEsol keeps HSE06's screening length, which HSE06's authors chose partly by its agreement with 13 solids' measured band gaps, and this crystal may have been among them."]}, "structure": {"cell": {"a": 3.511, "c": 5.658}, "sites": [["In", "2b", "1/3", "2/3", 0], ["N", "2b", "1/3", "2/3", 0.3796]], "relaxed_in": "HSEsol", "starting_structure": "a measured one from the Crystallography Open Database", "before_relaxation": {"space_group": "P6_3mc", "cell": {"a": 3.533, "c": 5.693}, "sites": [["In", "2b", "1/3", "2/3", 0], ["N", "2b", "1/3", "2/3", 0.375]]}}, "values": {"volume_Å3_per_atom": 15.1, "density_g_per_cm3": 7.08, "formation_energy_eV_per_atom": -0.02, "band_gap_eV": 0.74, "least_direct_gap_eV": 0.74, "magnetic_order": "none"}, "measured": ["Measured at an unlisted temperature: a = 3.533 Å and c = 5.693 Å (Juza and Hahn, Zeitschrift für anorganische und allgemeine Chemie, 1938; COD 1010169). Cells that old were often given in kX units, and so may be 0.2% too short. The relaxed volume is 1.9% smaller. In the measured cell, the relaxed fractional coordinates put every atom within 0.02 Å of its measured place."], "notes_on_the_results": {"notes": ["Relaxed InN: space group P6_3mc, 4 atoms in the primitive cell, 15.10 Å³ per atom, 7.08 g/cm³", "Neighbours: In has 4 N (3 at 2.14 and 1 at 2.15 Å) [InN₄ tetrahedron]. N has 4 In (3 at 2.14 and 1 at 2.15 Å). The shortest In–In distance is 3.48 Å.", "Formation energy: −0.020 eV per atom, from tetragonal In (space group I4/mmm) and N₂ molecules.", "Magnetism: no moments.", "r²SCAN had relaxed the crystal to 15.59 Å³ per atom.", "Band gap (HSEsol): 0.74 eV, direct, at Γ. On this structure r²SCAN's gap is 0.16 eV, and direct."]}, "run_times": {"this_calculation": ["r²SCAN single point, 5 runs (4 atoms): from 2 s (600 k-points, light settings) to 12 s (4,332 k-points) on 4 vCPUs (Intel Xeon), summing to 28 s.", "r²SCAN relaxation (4 atoms, 847 k-points, 4 steps): 13 s on 4 vCPUs (Intel Xeon).", "r²SCAN relaxation (4 atoms, 4,332 k-points, 2 steps): 10 s on 16 vCPUs (Intel Xeon).", "HSEsol relaxation (4 atoms, 486 k-points, 4 steps): 70 s on 16 vCPUs (Intel Xeon).", "r²SCAN single point with band energies, 3 runs (4 atoms, 486 k-points): from 3 s to 7 s (both of those: bands at 3 k-points) on 4 vCPUs (Intel Xeon), summing to 17 s.", "HSEsol single point (4 atoms, 320 k-points): 5 s on 16 vCPUs (Intel Xeon).", "HSEsol single point with band energies (4 atoms, 320 k-points, bands at 3 k-points): 67 s on 16 vCPUs (Intel Xeon).", "Together these used 44 vCPU-minutes."]}}